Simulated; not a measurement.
{"formula": "LaAuO2", "space_group": "Immm", "property": "band gap", "method": {"name": "HSE06, without phonons or spin–orbit coupling, but for the values that name the coupling", "program": "dft", "known_error": "In our tests on 150 semiconductors to which it gave 1 to 4 eV, HSE06 missed the measured gap by 0.3 eV on average, and was up to about 1 eV too narrow in ionic ones."}, "notes": ["HSE06's band edges were sought on its k-mesh, at points where the ground state's bands lie at or near their edges, and where its own levels pointed to a narrower gap. So a place that symmetry doesn't fix is usually taken from those bands, and is only rough.", "The change that spin–orbit coupling makes to the gap is from HSE06 made self-consistent with it.", "In our tests on 16 gaps under 4 eV, HSE06 with the coupling was 0.2 eV narrower than measured on average, and it can be 1 eV narrower in an ionic crystal.", "Coordinates of k are in the reciprocal axes of the conventional cell."], "caution": "The crystal's structure or ground state is in some doubt; see the notes after the results.", "values": {"band_gap_eV": 1.98, "gap_type": "indirect", "valence_top_at": "zone-boundary point k = (0.5, 0, 0.5)", "conduction_bottom_at": "near k = (0.51, 0, 0)", "least_direct_gap_eV": 2.01, "least_direct_gap_at": "zone-boundary point k = (0.5, 0, 0.5)", "band_gap_with_spin_orbit_eV": 1.79, "least_direct_gap_with_spin_orbit_eV": 1.82}, "structure": {"cell": {"a": 3.843, "b": 6.301, "c": 12.372}, "sites": [["La", "4i", 0, 0, 0.3016], ["Au", "4g", 0, 0.247, 0], ["O", "8l", 0, 0.2596, 0.1627]], "relaxed_in": "r²SCAN", "starting_structure": "a calculated one from the Alexandria database"}, "ground_state": {"method": "r²SCAN", "program": "dft", "energy_above_hull_meV_per_atom": 76, "band_gap_eV": 1.55, "band_gap_with_spin_orbit_eV": 1.36, "magnetic_order": "none"}, "notes_on_the_results": {"notes": ["At their nearest, the two edges' k-points lie 0.25 Å⁻¹ apart.", "The remaining notes are on the crystal's structure and ground state.", "Another structure of this formula, one from the Materials Project in space group P6_3/mmc, lies 14 meV per atom below the crystal."]}, "run_times": {"this_property": ["HSE06 single point with band energies, 2 runs (8 atoms): 11 s (36 k-points, bands at 2 k-points) and 17 s (72 k-points, bands at 3 k-points) on 16 vCPUs (AMD EPYC).", "HSE06+SOC single point with band energies (8 atoms, 36 k-points, bands at 2 k-points): 58 s on 16 vCPUs (AMD EPYC).", "Together these used 23 vCPU-minutes."]}}